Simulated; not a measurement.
{"formula": "SrN2", "space_group": "P4_2/mnm", "property": "magnetic ground state among collinear orders", "method": {"name": "r²SCAN", "program": "dft", "known_error": "On insulators without a U in our tests, it told rightly whether a magnet has a net moment or is an antiferromagnet in 124 of 135, missed measured ordered moments by 0.4 μB on average, and gave an order to 9 of 22 that really have none. Its competing phases and elements may have used any of our builds. Put on one zero, their energies agreed within 0.13 meV per atom in nine of ten, but about one magnetic run in fifty ended in another state."}, "notes": ["The moments are spins alone, and a site's is that within a sphere whose radius is about 0.4 of its atom's shortest bond.", "r²SCAN makes azides too stable beside N₂. So an azide can seem stable though the real one would release energy by giving off N₂."], "caution": "Some of these results are doubtful; see the notes after them.", "values": {"magnetic_order": "antiferromagnetic", "kind_of_order_is_decided_in_this_method": true, "net_moment_μB_per_formula_unit": 0.0, "site_moments_μB": {"N": [0.27, -0.27]}, "list_of_orders": [{"order": "the ground state's order (spins opposed in all of the N–N pairs at 3.58 Å, half at 3.65 Å and all at 5.25 Å)", "energy_meV_per_magnetic_atom": -50}, {"order": "spins opposed in all of the N–N pairs at 3.58 Å, half at 3.65 Å and none at 5.25 Å", "energy_meV_per_magnetic_atom": -26}, {"order": "spins opposed in half of the N–N pairs at 3.58 Å, half at 3.65 Å and all at 5.25 Å", "energy_meV_per_magnetic_atom": -20}, {"order": "spins opposed in none of the N–N pairs at 3.58 Å, half at 3.65 Å and all at 5.25 Å", "energy_meV_per_magnetic_atom": -9.7}, {"order": "parallel spins (0.2 μB on N)", "energy_meV_per_magnetic_atom": 0}]}, "structure": {"cell": {"a": 4.357, "c": 5.277}, "sites": [["Sr", "2a", 0, 0, 0], ["N", "4f", 0.399, 0.399, 0]], "relaxed_in": "r²SCAN", "starting_structure": "a calculated one from the Open Quantum Materials Database"}, "ground_state": {"method": "r²SCAN", "program": "dft", "energy_above_hull_meV_per_atom": 60}, "notes_on_the_results": {"notes": ["By their coarse meshes of k-points, the list's energies can be several meV off.", "The crystal lies 60 meV per atom above another structure of this formula, a measured one (COD 1534678) in space group I4/mmm.", "Spins are parallel out to 1.25 Å, and opposed in all of the N–N pairs at 3.59 Å and in half at 3.66 Å.", "This is the lowest state found from seven collinear starts. The list's distances and energies, per N, are from rougher runs with fewer k-points, on the structure relaxed from parallel spins. With the two compared states relaxed and with the full k-points, this state lies 53 meV per N below parallel spins. The list leaves out further states, from −6.1 up. In the list, the states at −26, −20, −9.7 and 0 are metals.", "In r²SCAN, a gap as narrow as this crystal's is often half the real one, or less."]}}